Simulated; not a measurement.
{"series": "The ions of W(NH2)ₙ, in the gas", "what_changes": "the number of NH2 ligands, n", "about": "These values are gathered from the members' own records, and the series may have further members that aren't given here. A pair of members is compared in the methods that have both. The methods disagree on it if two put it in opposite orders, each by more than any stated margin, and it's otherwise too close to tell if one is within that margin. Signs are counted likewise. A percentage is null where the mean size is within the margin. Agreement between methods doesn't show that they're right.", "quantities": [{"quantity": "the vertical ionisation energy, in eV", "methods_and_checks": ["Single points in PySCF, in a triple-zeta basis with diffuse functions (quadruple zeta for CCSD(T)), on ωB97X-D3(BJ) structures, with a shared spin–orbit shift and, unless the value is vertical, zero-point energy. A member may never have been made. The check that follows covers only the members that are marked as within it. On 24 measured vertical ionisation energies of transition metals' compounds (d⁰ and d¹⁰ halides and oxides, metallocenes and two carbonyls), ωB97M-V is off by a mean of 0.22 eV (2.3%), which passes the limit of 5% that was set beforehand, as do its trends."], "members": [{"member": "W(NH2)", "note": "The methods disagree on the spin of W(NH2): the sextet is lower in PBE0-D3(BJ) and r²SCAN-D4, by up to 0.19 eV. The relaxed W(NH2) is taken as the quartet in every method.", "ωB97M-V": 6.98, "PBE0-D3(BJ)": 6.61, "r²SCAN-D4": 6.49, "B2GP-PLYP-D3(BJ)": 6.83, "CCSD(T)": 6.9}, {"member": "W(NH2)2", "note": "The methods disagree on the spin of W(NH2)2: the triplet is lower in ωB97M-V, by up to 0.04 eV. The relaxed W(NH2)2 is taken as the quintet in every method.", "ωB97M-V": 7.42, "PBE0-D3(BJ)": 7.42, "r²SCAN-D4": 7.34, "B2GP-PLYP-D3(BJ)": 7.39, "CCSD(T)": 7.45}, {"member": "W(NH2)3", "ωB97M-V": 7.33, "PBE0-D3(BJ)": 7.37, "r²SCAN-D4": 7.28, "B2GP-PLYP-D3(BJ)": 7.28, "CCSD(T)": 7.4}], "agreement": {"margin": 0.05, "all methods": {"on_each_member's_sign": {"agree": 3, "disagree": 0}, "on_each_pair's_order": {"agree": 2, "disagree": 0, "too_close_to_tell": 1}}, "PBE0-D3(BJ) against ωB97M-V": {"on_each_member's_sign": {"agree": 3, "disagree": 0}, "on_each_pair's_order": {"agree": 2, "disagree": 0, "too_close_to_tell": 1}, "mean_difference": -0.11, "mean_absolute_difference_as_percent_of_the_mean_size": 1.9, "mean_absolute_difference_in_changes_between_members_as_percent_of_their_mean_size": 93.2}, "r²SCAN-D4 against ωB97M-V": {"on_each_member's_sign": {"agree": 3, "disagree": 0}, "on_each_pair's_order": {"agree": 3, "disagree": 0}, "mean_difference": -0.207, "mean_absolute_difference_as_percent_of_the_mean_size": 2.9, "mean_absolute_difference_in_changes_between_members_as_percent_of_their_mean_size": 100.0}, "B2GP-PLYP-D3(BJ) against ωB97M-V": {"on_each_member's_sign": {"agree": 3, "disagree": 0}, "on_each_pair's_order": {"agree": 3, "disagree": 0}, "mean_difference": -0.0767, "mean_absolute_difference_as_percent_of_the_mean_size": 1.1, "mean_absolute_difference_in_changes_between_members_as_percent_of_their_mean_size": 27.3}, "CCSD(T) against ωB97M-V": {"on_each_member's_sign": {"agree": 3, "disagree": 0}, "on_each_pair's_order": {"agree": 2, "disagree": 0, "too_close_to_tell": 1}, "mean_difference": 0.00667, "mean_absolute_difference_as_percent_of_the_mean_size": 0.8, "mean_absolute_difference_in_changes_between_members_as_percent_of_their_mean_size": 34.1}}}, {"quantity": "the adiabatic ionisation energy, in eV", "methods_and_checks": ["Single points in PySCF, in a triple-zeta basis with diffuse functions (quadruple zeta for CCSD(T)), on ωB97X-D3(BJ) structures, with a shared spin–orbit shift and, unless the value is vertical, zero-point energy. A member may never have been made. Each ion has the lowest form that any start reached. Other isomers weren't searched for, and may lie lower. The check that follows covers only the members that are marked as within it. On 23 measured adiabatic ionisation energies of transition metals' compounds (small oxides, carbonyls, Cp compounds and three monofluorides), ωB97M-V is off by a mean of 0.22 eV (2.9%), which passes the limit of 5% that was set beforehand, as do its trends."], "members": [{"member": "W(NH2)", "note": "The methods disagree on the spin of W(NH2): the sextet is lower in PBE0-D3(BJ) and r²SCAN-D4, by up to 0.19 eV. The relaxed W(NH2) is taken as the quartet in every method.", "ωB97M-V": 6.98, "PBE0-D3(BJ)": 6.6, "r²SCAN-D4": 6.48, "B2GP-PLYP-D3(BJ)": 6.83, "CCSD(T)": 6.9}, {"member": "W(NH2)2", "note": "The methods disagree on the spin of W(NH2)2: the triplet is lower in ωB97M-V, by up to 0.04 eV. The relaxed W(NH2)2 is taken as the quintet in every method.", "ωB97M-V": 6.47, "PBE0-D3(BJ)": 6.47, "r²SCAN-D4": 6.38, "B2GP-PLYP-D3(BJ)": 6.41, "CCSD(T)": 6.54}, {"member": "W(NH2)3", "note": "The singlet of W(NH2)3⁺ lies too close to its triplet to be sure of its spin.", "ωB97M-V": 6.24, "PBE0-D3(BJ)": 6.2, "r²SCAN-D4": 6.06, "B2GP-PLYP-D3(BJ)": 6.15, "CCSD(T)": 6.28}], "agreement": {"margin": 0.05, "all methods": {"on_each_member's_sign": {"agree": 3, "disagree": 0}, "on_each_pair's_order": {"agree": 3, "disagree": 0}}, "PBE0-D3(BJ) against ωB97M-V": {"on_each_member's_sign": {"agree": 3, "disagree": 0}, "on_each_pair's_order": {"agree": 3, "disagree": 0}, "mean_difference": -0.14, "mean_absolute_difference_as_percent_of_the_mean_size": 2.1, "mean_absolute_difference_in_changes_between_members_as_percent_of_their_mean_size": 51.4}, "r²SCAN-D4 against ωB97M-V": {"on_each_member's_sign": {"agree": 3, "disagree": 0}, "on_each_pair's_order": {"agree": 3, "disagree": 0}, "mean_difference": -0.257, "mean_absolute_difference_as_percent_of_the_mean_size": 3.9, "mean_absolute_difference_in_changes_between_members_as_percent_of_their_mean_size": 55.4}, "B2GP-PLYP-D3(BJ) against ωB97M-V": {"on_each_member's_sign": {"agree": 3, "disagree": 0}, "on_each_pair's_order": {"agree": 3, "disagree": 0}, "mean_difference": -0.1, "mean_absolute_difference_as_percent_of_the_mean_size": 1.5, "mean_absolute_difference_in_changes_between_members_as_percent_of_their_mean_size": 12.2}, "CCSD(T) against ωB97M-V": {"on_each_member's_sign": {"agree": 3, "disagree": 0}, "on_each_pair's_order": {"agree": 3, "disagree": 0}, "mean_difference": 0.01, "mean_absolute_difference_as_percent_of_the_mean_size": 1.0, "mean_absolute_difference_in_changes_between_members_as_percent_of_their_mean_size": 20.3}}}, {"quantity": "the adiabatic electron affinity, in eV", "methods_and_checks": ["Single points in PySCF, in a triple-zeta basis with diffuse functions (quadruple zeta for CCSD(T)), on ωB97X-D3(BJ) structures, with a shared spin–orbit shift and, unless the value is vertical, zero-point energy. A member may never have been made. Each ion has the lowest form that any start reached. Other isomers weren't searched for, and may lie lower. The check that follows covers only the members that are marked as within it. On 36 measured adiabatic electron affinities of transition metals' compounds (mostly oxides and carbonyls, with only two halides), ωB97M-V is off by a mean of 0.20 eV (9.8%), which passes the limit of 12% that was set beforehand, as do its trends."], "members": [{"member": "W(NH2)", "note": "The methods disagree on the spin of W(NH2): the sextet is lower in PBE0-D3(BJ) and r²SCAN-D4, by up to 0.19 eV. The relaxed W(NH2) is taken as the quartet in every method. In r²SCAN-D4 the adiabatic affinity is above the vertical detachment energy, by up to 0.17 eV in electronic energy, which a method's own lowest structures and states couldn't give. These are single points on ωB97X-D3(BJ)'s, so at least one of the two values is poor there.", "ωB97M-V": 0.52, "PBE0-D3(BJ)": 0.61, "r²SCAN-D4": 0.69, "B2GP-PLYP-D3(BJ)": 0.46, "CCSD(T)": 0.59}, {"member": "W(NH2)2", "note": "The methods disagree on the spin of W(NH2)2: the triplet is lower in ωB97M-V, by up to 0.04 eV. The relaxed W(NH2)2 is taken as the quintet in every method.", "ωB97M-V": 0.83, "PBE0-D3(BJ)": 0.54, "r²SCAN-D4": 0.46, "B2GP-PLYP-D3(BJ)": 0.73, "CCSD(T)": 0.84}, {"member": "W(NH2)3", "note": "In the reference determinant of CCSD(T), W(NH2)3⁻ is a mixture of spins (⟨S²⟩ is 2.36, against 2.00 for a pure triplet), which makes CCSD(T) and B2GP-PLYP-D3(BJ) less sure.", "ωB97M-V": 0.32, "PBE0-D3(BJ)": 0.25, "r²SCAN-D4": 0.31, "B2GP-PLYP-D3(BJ)": 0.24, "CCSD(T)": 0.49}], "agreement": {"margin": 0.05, "all methods": {"on_each_member's_sign": {"agree": 3, "disagree": 0}, "on_each_pair's_order": {"agree": 2, "disagree": 1}}, "PBE0-D3(BJ) against ωB97M-V": {"on_each_member's_sign": {"agree": 3, "disagree": 0}, "on_each_pair's_order": {"agree": 2, "disagree": 1}, "mean_difference": -0.09, "mean_absolute_difference_as_percent_of_the_mean_size": 26.9, "mean_absolute_difference_in_changes_between_members_as_percent_of_their_mean_size": 74.5}, "r²SCAN-D4 against ωB97M-V": {"on_each_member's_sign": {"agree": 3, "disagree": 0}, "on_each_pair's_order": {"agree": 2, "disagree": 1}, "mean_difference": -0.07, "mean_absolute_difference_as_percent_of_the_mean_size": 32.9, "mean_absolute_difference_in_changes_between_members_as_percent_of_their_mean_size": 105.9}, "B2GP-PLYP-D3(BJ) against ωB97M-V": {"on_each_member's_sign": {"agree": 3, "disagree": 0}, "on_each_pair's_order": {"agree": 3, "disagree": 0}, "mean_difference": -0.08, "mean_absolute_difference_as_percent_of_the_mean_size": 14.4, "mean_absolute_difference_in_changes_between_members_as_percent_of_their_mean_size": 7.8}, "CCSD(T) against ωB97M-V": {"on_each_member's_sign": {"agree": 3, "disagree": 0}, "on_each_pair's_order": {"agree": 3, "disagree": 0}, "mean_difference": 0.0833, "mean_absolute_difference_as_percent_of_the_mean_size": 15.0, "mean_absolute_difference_in_changes_between_members_as_percent_of_their_mean_size": 31.4}}}, {"quantity": "the peak of the total cross section for ionisation by electrons, in Å²", "methods_and_checks": ["The binary-encounter-Bethe (BEB) model, on PySCF's Hartree–Fock orbitals with its threshold moved to DFT's ionisation energy, or on G₀W₀'s levels from ωB97X-D3(BJ). Both have core potentials beyond Ne. On 1 measured peak cross section of a transition metal's compound, BEB on Hartree–Fock's levels is off by 0.30 Å² (2.0%), but that is too few to judge."], "members": [{"member": "W(NH2)", "note": "The methods disagree on the spin of W(NH2): the sextet is lower in PBE0-D3(BJ) and r²SCAN-D4, by up to 0.19 eV. The relaxed W(NH2) is taken as the quartet in every method.", "BEB on Hartree–Fock's levels": 8.6, "BEB on G₀W₀'s levels": 10.7}, {"member": "W(NH2)2", "note": "The methods disagree on the spin of W(NH2)2: the triplet is lower in ωB97M-V, by up to 0.04 eV. The relaxed W(NH2)2 is taken as the quintet in every method.", "BEB on Hartree–Fock's levels": 11.1, "BEB on G₀W₀'s levels": 13.1}, {"member": "W(NH2)3", "BEB on Hartree–Fock's levels": 13.9, "BEB on G₀W₀'s levels": 15.9}], "agreement": {"BEB on G₀W₀'s levels against BEB on Hartree–Fock's levels": {"on_each_member's_sign": {"agree": 3, "disagree": 0}, "on_each_pair's_order": {"agree": 3, "disagree": 0}, "mean_difference": 2.03, "mean_absolute_difference_as_percent_of_the_mean_size": 18.2, "mean_absolute_difference_in_changes_between_members_as_percent_of_their_mean_size": 1.9}}}, {"quantity": "the mean static electronic polarisability, in Å³", "methods_and_checks": ["ωB97M-V without its VV10 term, in PySCF, with all electrons in x2c-TZVPPall and diffuse functions. The polarisability is the electronic part alone, from the dipole in small static fields. The check that follows covers only the members that are marked as within it. On 16 measured polarisabilities (of hydrides, halides, three metallocenes and OsO4), ωB97M-V is off by a mean of 0.31 Å³ (3.6%), which passes the limit of 6% that was set beforehand, as do its trends."], "members": [{"member": "W(NH2)", "note": "The methods disagree on the spin of W(NH2): the sextet is lower in PBE0-D3(BJ) and r²SCAN-D4, by up to 0.19 eV. The relaxed W(NH2) is taken as the quartet in every method.", "ωB97M-V": 12.5}, {"member": "W(NH2)2", "note": "The methods disagree on the spin of W(NH2)2: the triplet is lower in ωB97M-V, by up to 0.04 eV. The relaxed W(NH2)2 is taken as the quintet in every method.", "ωB97M-V": 10.6}, {"member": "W(NH2)3", "ωB97M-V": 11.2}]}]}